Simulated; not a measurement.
{"formula": "CrSe2", "space_group": "P-3m1", "property": "orbital make-up of the electronic states", "method": {"name": "r²SCAN+rVV10, with Löwdin's projections of the states", "program": "our DFT code", "known_error": "In our tests on 61 crystals, our DFT code and VASP agreed within 0.05 eV on a centre and 1 point on a share nine times in ten, but another choice of orbitals often changes a share by 10 to 60% of itself, and typically moves a centre by 0.1 eV, or by 0.3 for an early metal's d and 0.7 for a metal's p."}, "notes": ["Our DFT code projects the states on free atoms' orbitals, made orthogonal by Löwdin's method, and our own script averages over energy, so counts and shares are approximate.", "A shell's centre is the mean energy of the middle 80% of its filled states, over all its element's atoms, and its marks are the means around their 10% and 90% points. Its count includes its share of the bonds, so a formally empty shell has one too.", "Energies are from the Fermi level, and states are counted down to −17 eV. A shell may have gaps between its marks, so its centre is a mean and needn't be a level. Weight in a distant band can pull a mark far out, and the centre too.", "Densities of states are of both spins, and are converged to about 5%, except beside narrow peaks and in dips. Those at the Fermi level are averaged over about 0.1 eV, so beside a steep edge they take in its tail.", "The rest of the states lies in shells that aren't named, such as most elements' outer s, or in no orbital, as between the atoms. Most metals' empty p shells aren't projected on, so their neighbours' counts and shares take in part of that weight.", "These states are calculated without spin–orbit coupling, which would split Se 4p.", "The remaining notes are on the crystal's structure and ground state.", "Without a U, r²SCAN+rVV10 can turn an insulating sulfide or selenide with moments into a metal, as r²SCAN did GaV₄S₈ in our tests, though most such metals had no gap in HSE06 either.", "r²SCAN+rVV10 can give a metal moments that are too large, or that the real one lacks, and can choose the wrong order.", "r²SCAN's large moments on Cr made several metals' volumes over 5% too large in our tests."], "values": {"filled_shells": {"Cr 3d": {"electrons_per_atom": 4.8, "centre_eV": -1.99, "lower_mark_eV": -5.0, "upper_mark_eV": -0.5}, "Se 4p": {"electrons_per_atom": 4.4, "centre_eV": -2.67, "lower_mark_eV": -4.7, "upper_mark_eV": -0.7}}, "states_at_the_fermi_level_per_eV_per_atom": 0.49, "mean_states_per_eV_per_atom_in_ranges_from_the_fermi_level": {"−1.5 to 0 eV": 0.92, "−0.3 to 0 eV": 0.59, "0 to 0.3 eV": 0.42, "0 to 1.5 eV": 0.22}, "shares_at_the_fermi_level_percent": {"Se 4p": 62, "Cr 3d": 34, "the rest": 4}, "states_at_the_fermi_level_per_eV_per_atom_of_its_element": {"Cr 3d": 0.51, "Se 4p": 0.46}}, "structure": {"cell": {"a": 3.516, "c": 5.675}, "sites": [["Cr", "1a", 0, 0, 0], ["Se", "2d", "1/3", "2/3", 0.2528]], "relaxed_in": "r²SCAN+rVV10", "starting_structure": "a calculated one from the Materials Project"}, "ground_state": {"method": "r²SCAN+rVV10", "program": "our DFT code", "energy_above_hull_meV_per_atom": 43, "magnetic_order": "ferromagnetic"}, "notes_on_the_results": {"notes": ["Within 1.5 eV of the Fermi level the density of states, per eV and atom and averaged over about 0.1 eV, is highest (1.35) at −0.95 eV. Unaveraged, it is under 0.002, as in a gap or a very light band, from about +1.23 to +1.68 eV."]}, "run_times": {"this_property": ["Our DFT code, r²SCAN+rVV10 single point with density of states (3 atoms, 864 k-points, 5,808-point k-mesh for the density of states, spin-polarised): 11 s on 16 vCPUs (AMD EPYC)."]}}